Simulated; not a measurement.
{"material": "amorphous Dy₀.₉Al₀.₁O₁.₀₉N₀.₂₇ on Si", "family": "amorphous insulators on silicon, germanium and other cubic channels", "design": {"channel": "Si", "host": "Dy", "guest": "Al", "share": 0.1, "nitrogen": 0.2}, "what": "one periodic stack of amorphous Dy₀.₉Al₀.₁O₁.₀₉N₀.₂₇ and Si(001), with two interfaces", "formula": "Al5Dy43N16O64Si88", "method": "A stack is periodic, with two abrupt interfaces on Si(001), and has no native oxide, interlayer, hydrogen or fixed charge. The insulator has just enough extra anions to take the electrons of the faces' cut bonds. The insulator was melted and quenched between the faces by the learned potential PET-MAD, with every mass set to 25 u, under restraints that keep the channel whole, its back bonds free of anions, the anions apart and the film unpolarised. Then r²SCAN relaxed it for up to about eight steps at one k-point, with the channel's inner planes held, and lined up the two sides by the potentials at their atoms. The insulator's edges are medians over 6 cells of the glass alone, which PET-MAD quenched and r²SCAN relaxed. They are from PBE0 with 1/ε∞ of exact exchange, in one snapshot of PET-MAD's zero-point and 300 K vibrations. The channel's edges are HSE06's at r²SCAN's lattice, with the valence edge raised as spin–orbit coupling raises r²SCAN's. The code is our DFT code, but for the channel's lattice and spin–orbit shift and the glass's ε∞, which are VASP's.", "check_against_measurements": {"summary": "This method failed its check, against internal photoemission from one group on 12 channels and photoemission from seven groups on silicon. Between channels, a change in the insulator's conduction edge over the channel's valence edge was 0.68 eV off (root mean square), where 0.5 was allowed and predicting no change gives 0.70. A change of insulator was 0.69 eV off for electrons, against 0.64, and 0.87 for holes, against 0.92. Without silica, both were about twice as far off as predicting no change. Against internal photoemission, the conduction edges of insulators other than silica lay 0.5 eV too low on silicon, on average, and 0.5 eV too high on germanium. Barriers for holes were 0.7 eV too high on average, and Al₂O₃'s and HfO₂'s on silicon 0.9 to 2.3 eV too high. Nine of the alloy channels weren't compared, SiGe among them. The channel's gap, which the barrier for electrons subtracts, is unchecked, as are the density, the permittivity and the bonds.", "properties": {}}, "known_limit": "Where our DFT code holds a lanthanide's 4f shell in the core, it uses pslibrary's PAW files with an added f projector. That projector was set by agreement with VASP, so a repeat in VASP isn't wholly independent.", "caveats": ["The potential feels no long-range field, and it sets where the ions near the interface end up, and so the interface's dipole. Melting eight pairs again in r²SCAN moved their mean barriers by up to 0.7 eV, and the standard errors leave that out.", "A stack has a gap if r²SCAN gives it over 0.3 eV at its one k-point. The others are averaged in, and the mean is unsound if they are the majority.", "The learned potential treated Dy as Y. DFT has Dy with its 4f shell in the core, so the edges leave out any 4f levels.", "By our own rule, a cell is partly crystallised if its cations' strongest Bragg peak is over half a perfect crystal's. Glassy ones have 0.15 to 0.4 of it, and some lie between.", "The hybrid's gaps of these glasses can miss those of real films by about 2 eV either way. Silica's is 9.9 eV against a measured 8.9 (Afanas'ev and Stesmans, 2000)."], "against_photoemission": "This very pair wasn't compared. Nitrogen moves the valence edge, and this design may miss by another amount.", "this_stack": {"electron_barrier_ev": 1.218, "hole_barrier_ev": 1.553, "r2scan_gap_at_one_k_point_ev": 0.659}, "mean_of_all_stacks": {"electron_barrier_ev": 1.395, "hole_barrier_ev": 1.377, "percent_with_a_gap": 50.0}, "partly_crystallised": false, "strongest_bragg_peak_of_the_cations": 0.31, "mean_atom_of_the_channel_faces": {"bonds_to_insulator_anions": 1.938, "bonds_to_insulator_cations": 0.0, "bonds_along_the_face": 0.0, "share_with_under_four_bonds": 0.062}, "largest_force_left_ev_angstrom": 0.111, "quench_ps": 13.8, "structure_from_learned_potential": {"lattice_angstrom": [[10.88, 0.0, 0.0], [0.0, 10.88, 0.0], [0.0, 0.0, 32.136]], "sites_fractional": [["Si", 0.9788, 0.9669, 0.426], ["Si", 0.247, 0.2749, 0.4272], ["Si", 0.0037, 0.5214, 0.414], ["Si", 0.2233, 0.7096, 0.4284], ["Si", 0.5131, 0.0157, 0.4254], ["Si", 0.7147, 0.2283, 0.4254], ["Si", 0.4664, 0.4702, 0.425], ["Si", 0.7611, 0.7669, 0.4226], ["Si", 0.1211, 0.3759, 0.3785], ["Si", 0.3633, 0.1259, 0.3863], ["Si", 0.1275, 0.8663, 0.3851], ["Si", 0.3691, 0.6188, 0.3824], ["Si", 0.6154, 0.3712, 0.3819], ["Si", 0.8724, 0.1228, 0.3856], ["Si", 0.6215, 0.8798, 0.3806], ["Si", 0.8663, 0.6349, 0.3759], ["Si", 0.9947, 0.2461, 0.3397], ["Si", 0.2487, 0.9971, 0.3415], ["Si", 0.003, 0.7535, 0.3376], ["Si", 0.2487, 0.4988, 0.3374], ["Si", 0.4919, 0.2441, 0.3398], ["Si", 0.7504, 0.0014, 0.3391], ["Si", 0.497, 0.7488, 0.34], ["Si", 0.7449, 0.4959, 0.3387], ["Si", 0.125, 0.125, 0.2962], ["Si", 0.375, 0.375, 0.2962], ["Si", 0.125, 0.625, 0.2962], ["Si", 0.375, 0.875, 0.2962], ["Si", 0.625, 0.125, 0.2962], ["Si", 0.875, 0.375, 0.2962], ["Si", 0.625, 0.625, 0.2962], ["Si", 0.875, 0.875, 0.2962], ["Si", 0.0, 0.0, 0.2539], ["Si", 0.25, 0.25, 0.2539], ["Si", 0.0, 0.5, 0.2539], ["Si", 0.25, 0.75, 0.2539], ["Si", 0.5, 0.0, 0.2539], ["Si", 0.75, 0.25, 0.2539], ["Si", 0.5, 0.5, 0.2539], ["Si", 0.75, 0.75, 0.2539], ["Si", 0.125, 0.375, 0.2116], ["Si", 0.375, 0.125, 0.2116], ["Si", 0.125, 0.875, 0.2116], ["Si", 0.375, 0.625, 0.2116], ["Si", 0.625, 0.375, 0.2116], ["Si", 0.875, 0.125, 0.2116], ["Si", 0.625, 0.875, 0.2116], ["Si", 0.875, 0.625, 0.2116], ["Si", 0.0, 0.25, 0.1693], ["Si", 0.25, 0.0, 0.1693], ["Si", 0.0, 0.75, 0.1693], ["Si", 0.25, 0.5, 0.1693], ["Si", 0.5, 0.25, 0.1693], ["Si", 0.75, 0.0, 0.1693], ["Si", 0.5, 0.75, 0.1693], ["Si", 0.75, 0.5, 0.1693], ["Si", 0.125, 0.125, 0.127], ["Si", 0.375, 0.375, 0.127], ["Si", 0.125, 0.625, 0.127], ["Si", 0.375, 0.875, 0.127], ["Si", 0.625, 0.125, 0.127], ["Si", 0.875, 0.375, 0.127], ["Si", 0.625, 0.625, 0.127], ["Si", 0.875, 0.875, 0.127], ["Si", 0.0017, 0.9952, 0.0834], ["Si", 0.2471, 0.2539, 0.0842], ["Si", 0.9975, 0.5033, 0.0826], ["Si", 0.2468, 0.7531, 0.0828], ["Si", 0.5011, 0.0011, 0.0832], ["Si", 0.7522, 0.2474, 0.0834], ["Si", 0.5001, 0.5012, 0.0865], ["Si", 0.7494, 0.7524, 0.0852], ["Si", 0.1172, 0.3724, 0.0394], ["Si", 0.3805, 0.1357, 0.0424], ["Si", 0.1242, 0.8755, 0.0366], ["Si", 0.3732, 0.62, 0.0442], ["Si", 0.63, 0.3848, 0.0443], ["Si", 0.8678, 0.1097, 0.0408], ["Si", 0.6281, 0.8735, 0.0409], ["Si", 0.8829, 0.6459, 0.0411], ["Si", 0.0126, 0.2116, 0.9994], ["Si", 0.2404, 0.0286, 0.9995], ["Si", 0.9785, 0.7768, 0.9865], ["Si", 0.2652, 0.4837, 0.9997], ["Si", 0.4845, 0.2899, 0.0012], ["Si", 0.7641, 0.9696, 0.9915], ["Si", 0.5145, 0.7277, 0.0024], ["Si", 0.7367, 0.5345, 0.0042], ["Dy", 0.389, 0.518, 0.6943], ["O", 0.1546, 0.6172, 0.8824], ["Dy", 0.7551, 0.2889, 0.9315], ["O", 0.3242, 0.2725, 0.7422], ["Dy", 0.536, 0.7093, 0.6054], ["O", 0.3222, 0.6228, 0.8169], ["O", 0.5441, 0.1799, 0.7452], ["O", 0.207, 0.5624, 0.9612], ["O", 0.9827, 0.2567, 0.8187], ["O", 0.0619, 0.7331, 0.8173], ["O", 0.4684, 0.1543, 0.8829], ["O", 0.2888, 0.7342, 0.4731], ["Dy", 0.1883, 0.9255, 0.8419], ["O", 0.0351, 0.0075, 0.8771], ["O", 0.894, 0.2337, 0.6268], ["Dy", 0.4211, 0.3592, 0.9144], ["Dy", 0.1428, 0.4951, 0.6161], ["Al", 0.9053, 0.7023, 0.8332], ["O", 0.1751, 0.2638, 0.6139], ["Dy", 0.9464, 0.3676, 0.679], ["N", 0.2285, 0.4716, 0.5481], ["O", 0.4502, 0.3065, 0.8185], ["O", 0.4611, 0.5618, 0.8958], ["O", 0.5762, 0.0214, 0.5659], ["O", 0.6058, 0.9826, 0.8268], ["Al", 0.4707, 0.3178, 0.763], ["O", 0.8614, 0.9971, 0.7551], ["Dy", 0.8688, 0.7029, 0.6751], ["O", 0.2331, 0.9003, 0.7742], ["O", 0.5603, 0.2574, 0.9582], ["O", 0.9914, 0.3413, 0.5346], ["N", 0.3065, 0.6876, 0.7124], ["Dy", 0.4837, 0.9767, 0.9267], ["Dy", 0.8857, 0.7006, 0.5768], ["O", 0.2677, 0.1129, 0.8121], ["O", 0.632, 0.3485, 0.5618], ["Dy", 0.844, 0.4221, 0.8418], ["N", 0.0453, 0.2259, 0.7258], ["O", 0.4889, 0.5274, 0.634], ["N", 0.4495, 0.8662, 0.6396], ["Dy", 0.2245, 0.2445, 0.6825], ["O", 0.7928, 0.489, 0.9594], ["O", 0.8378, 0.5448, 0.5338], ["O", 0.4508, 0.7803, 0.9607], ["Dy", 0.6028, 0.8724, 0.6836], ["O", 0.7717, 0.3241, 0.7101], ["N", 0.8713, 0.8795, 0.9675], ["Dy", 0.8363, 0.3671, 0.5779], ["O", 0.0681, 0.7054, 0.5361], ["O", 0.312, 0.9931, 0.9579], ["N", 0.519, 0.4757, 0.752], ["Dy", 0.0397, 0.5185, 0.5095], ["O", 0.9518, 0.3877, 0.8966], ["Al", 0.3455, 0.2027, 0.8494], ["O", 0.7524, 0.2864, 0.4709], ["O", 0.7948, 0.1476, 0.5439], ["Dy", 0.3654, 0.0548, 0.7513], ["O", 0.826, 0.5908, 0.8016], ["Dy", 0.0873, 0.9134, 0.5368], ["Dy", 0.7326, 0.5111, 0.7471], ["Dy", 0.212, 0.2681, 0.5385], ["O", 0.6844, 0.0296, 0.9532], ["O", 0.45, 0.2322, 0.6448], ["O", 0.6797, 0.0436, 0.6604], ["O", 0.7829, 0.1501, 0.8811], ["Dy", 0.8691, 0.1967, 0.7626], ["Dy", 0.0455, 0.0978, 0.6085], ["Dy", 0.9384, 0.1811, 0.4985], ["O", 0.1309, 0.126, 0.9869], ["O", 0.913, 0.5419, 0.7139], ["N", 0.3754, 0.8665, 0.8721], ["O", 0.1107, 0.6074, 0.4399], ["Dy", 0.41, 0.044, 0.6035], ["O", 0.4737, 0.7049, 0.5417], ["Dy", 0.6286, 0.1878, 0.8391], ["Dy", 0.1499, 0.3012, 0.7848], ["Dy", 0.7153, 0.869, 0.7802], ["O", 0.119, 0.4975, 0.7902], ["O", 0.6245, 0.6283, 0.9845], ["O", 0.7173, 0.7301, 0.7224], ["Dy", 0.0515, 0.2134, 0.8875], ["O", 0.2352, 0.0328, 0.6968], ["O", 0.0192, 0.0026, 0.4729], ["Dy", 0.4971, 0.5264, 0.8256], ["O", 0.3627, 0.3684, 0.439], ["Al", 0.5368, 0.8465, 0.8512], ["O", 0.1698, 0.2483, 0.4692], ["O", 0.8687, 0.8683, 0.4321], ["Al", 0.1643, 0.6064, 0.8279], ["N", 0.2423, 0.2946, 0.8795], ["O", 0.9256, 0.4685, 0.4536], ["O", 0.4041, 0.211, 0.5517], ["Dy", 0.8282, 0.9519, 0.8941], ["O", 0.0788, 0.1165, 0.5435], ["N", 0.7282, 0.7764, 0.6224], ["Dy", 0.6029, 0.1733, 0.5239], ["O", 0.5611, 0.7262, 0.8134], ["O", 0.8711, 0.6297, 0.8825], ["Dy", 0.3846, 0.7594, 0.7692], ["Dy", 0.0642, 0.9555, 0.7329], ["O", 0.2192, 0.9671, 0.5958], ["O", 0.6328, 0.8241, 0.8959], ["Dy", 0.2479, 0.8191, 0.6571], ["Dy", 0.6749, 0.6097, 0.911], ["O", 0.6107, 0.1259, 0.4431], ["Dy", 0.1123, 0.6074, 0.728], ["N", 0.0467, 0.7933, 0.6943], ["N", 0.3727, 0.3837, 0.9821], ["N", 0.664, 0.4135, 0.8804], ["Dy", 0.3233, 0.6932, 0.9129], ["O", 0.9455, 0.2331, 0.9554], ["O", 0.7339, 0.3198, 0.7957], ["N", 0.1821, 0.4512, 0.6839], ["O", 0.4756, 0.9439, 0.4671], ["N", 0.9351, 0.5313, 0.62], ["Dy", 0.5072, 0.7463, 0.4783], ["Dy", 0.4582, 0.3699, 0.5923], ["Dy", 0.6214, 0.2139, 0.684], ["Dy", 0.0177, 0.5524, 0.9261], ["O", 0.5078, 0.9084, 0.7439], ["O", 0.2446, 0.6714, 0.6109], ["N", 0.7048, 0.7051, 0.4655], ["Dy", 0.2754, 0.6641, 0.5445], ["Dy", 0.7534, 0.9905, 0.5971], ["O", 0.5239, 0.526, 0.4675], ["Dy", 0.7318, 0.5087, 0.479], ["O", 0.8323, 0.8443, 0.8341], ["N", 0.9426, 0.9173, 0.5821]]}, "structure_after_r2scan": {"lattice_angstrom": [[10.88, 0.0, 0.0], [0.0, 10.88, 0.0], [0.0, 0.0, 32.136]], "sites_fractional": [["Si", 0.9777, 0.9652, 0.4263], ["Si", 0.2483, 0.2747, 0.4264], ["Si", 0.0037, 0.5196, 0.4145], ["Si", 0.2253, 0.7083, 0.4282], ["Si", 0.5162, 0.0135, 0.4249], ["Si", 0.7177, 0.2252, 0.4247], ["Si", 0.4691, 0.4676, 0.4251], ["Si", 0.764, 0.7639, 0.423], ["Si", 0.1209, 0.3754, 0.3785], ["Si", 0.3643, 0.1239, 0.3867], ["Si", 0.1268, 0.8652, 0.3856], ["Si", 0.371, 0.6175, 0.3826], ["Si", 0.6171, 0.3694, 0.3819], ["Si", 0.8737, 0.1204, 0.3854], ["Si", 0.6247, 0.878, 0.3807], ["Si", 0.8677, 0.634, 0.3761], ["Si", 0.9948, 0.2455, 0.3394], ["Si", 0.2482, 0.9963, 0.3414], ["Si", 0.0031, 0.7528, 0.3376], ["Si", 0.2488, 0.4987, 0.3374], ["Si", 0.4917, 0.2433, 0.3398], ["Si", 0.7509, 0.0004, 0.3388], ["Si", 0.4975, 0.7487, 0.34], ["Si", 0.7453, 0.4958, 0.3388], ["Si", 0.125, 0.125, 0.2962], ["Si", 0.375, 0.375, 0.2962], ["Si", 0.125, 0.625, 0.2962], ["Si", 0.375, 0.875, 0.2962], ["Si", 0.625, 0.125, 0.2962], ["Si", 0.875, 0.375, 0.2962], ["Si", 0.625, 0.625, 0.2962], ["Si", 0.875, 0.875, 0.2962], ["Si", 0.0, 0.0, 0.2539], ["Si", 0.25, 0.25, 0.2539], ["Si", 0.0, 0.5, 0.2539], ["Si", 0.25, 0.75, 0.2539], ["Si", 0.5, 0.0, 0.2539], ["Si", 0.75, 0.25, 0.2539], ["Si", 0.5, 0.5, 0.2539], ["Si", 0.75, 0.75, 0.2539], ["Si", 0.125, 0.375, 0.2116], ["Si", 0.375, 0.125, 0.2116], ["Si", 0.125, 0.875, 0.2116], ["Si", 0.375, 0.625, 0.2116], ["Si", 0.625, 0.375, 0.2116], ["Si", 0.875, 0.125, 0.2116], ["Si", 0.625, 0.875, 0.2116], ["Si", 0.875, 0.625, 0.2116], ["Si", 0.0, 0.25, 0.1693], ["Si", 0.25, 0.0, 0.1693], ["Si", 0.0, 0.75, 0.1693], ["Si", 0.25, 0.5, 0.1693], ["Si", 0.5, 0.25, 0.1693], ["Si", 0.75, 0.0, 0.1693], ["Si", 0.5, 0.75, 0.1693], ["Si", 0.75, 0.5, 0.1693], ["Si", 0.125, 0.125, 0.127], ["Si", 0.375, 0.375, 0.127], ["Si", 0.125, 0.625, 0.127], ["Si", 0.375, 0.875, 0.127], ["Si", 0.625, 0.125, 0.127], ["Si", 0.875, 0.375, 0.127], ["Si", 0.625, 0.625, 0.127], ["Si", 0.875, 0.875, 0.127], ["Si", 0.9993, 0.9978, 0.0835], ["Si", 0.2482, 0.2537, 0.0838], ["Si", 0.0026, 0.498, 0.0833], ["Si", 0.2518, 0.7492, 0.0838], ["Si", 0.5012, 0.0013, 0.0829], ["Si", 0.753, 0.2475, 0.0835], ["Si", 0.5009, 0.5012, 0.0864], ["Si", 0.7467, 0.7555, 0.0847], ["Si", 0.1217, 0.3728, 0.0379], ["Si", 0.3853, 0.1395, 0.0421], ["Si", 0.1412, 0.8838, 0.0395], ["Si", 0.376, 0.6196, 0.043], ["Si", 0.6313, 0.3842, 0.0442], ["Si", 0.8688, 0.1139, 0.0396], ["Si", 0.6258, 0.8755, 0.0388], ["Si", 0.8801, 0.6339, 0.0433], ["Si", 0.0179, 0.2126, 0.9987], ["Si", 0.2497, 0.0353, 0.9984], ["Si", 0.9688, 0.8006, 0.0076], ["Si", 0.2695, 0.4857, 0.9984], ["Si", 0.4872, 0.2928, 0.0002], ["Si", 0.7663, 0.9724, 0.9913], ["Si", 0.5167, 0.7253, 0.0006], ["Si", 0.7362, 0.5304, 0.0027], ["Dy", 0.402, 0.5163, 0.6924], ["O", 0.1628, 0.6, 0.8813], ["Dy", 0.7601, 0.2812, 0.9302], ["O", 0.3357, 0.2649, 0.7412], ["Dy", 0.5466, 0.7117, 0.6046], ["O", 0.334, 0.6201, 0.8177], ["O", 0.5563, 0.1763, 0.7425], ["O", 0.2057, 0.5687, 0.9614], ["O", 0.995, 0.2502, 0.8169], ["O", 0.0745, 0.7285, 0.8183], ["O", 0.4792, 0.1487, 0.8818], ["O", 0.2905, 0.7325, 0.4732], ["Dy", 0.201, 0.9202, 0.8403], ["O", 0.0417, 0.9993, 0.8756], ["O", 0.9102, 0.2382, 0.6267], ["Dy", 0.4334, 0.3522, 0.9122], ["Dy", 0.1552, 0.4947, 0.6152], ["Al", 0.9175, 0.696, 0.8334], ["O", 0.1922, 0.2621, 0.6125], ["Dy", 0.9597, 0.3702, 0.6782], ["N", 0.2423, 0.4742, 0.5477], ["O", 0.4599, 0.2989, 0.8166], ["O", 0.4732, 0.5534, 0.8943], ["O", 0.591, 0.0261, 0.5649], ["O", 0.6252, 0.9756, 0.828], ["Al", 0.4824, 0.313, 0.761], ["O", 0.8771, 0.9927, 0.7544], ["Dy", 0.8842, 0.7006, 0.6742], ["O", 0.2447, 0.8933, 0.7728], ["O", 0.5663, 0.2541, 0.9582], ["O", 0.0062, 0.3456, 0.5354], ["N", 0.3228, 0.6863, 0.7111], ["Dy", 0.4909, 0.9706, 0.9248], ["Dy", 0.8977, 0.7018, 0.577], ["O", 0.2806, 0.1033, 0.8111], ["O", 0.6454, 0.3593, 0.5569], ["Dy", 0.8521, 0.4123, 0.8399], ["N", 0.0589, 0.2264, 0.7246], ["O", 0.5023, 0.5297, 0.6325], ["N", 0.4631, 0.8707, 0.6384], ["Dy", 0.2329, 0.2432, 0.6821], ["O", 0.797, 0.485, 0.9583], ["O", 0.8514, 0.5475, 0.5345], ["O", 0.4534, 0.7746, 0.9582], ["Dy", 0.6164, 0.8717, 0.6824], ["O", 0.7859, 0.327, 0.7094], ["N", 0.8819, 0.8761, 0.9739], ["Dy", 0.8491, 0.3665, 0.577], ["O", 0.0776, 0.7067, 0.5369], ["O", 0.3217, 0.996, 0.9572], ["N", 0.5295, 0.4718, 0.7506], ["Dy", 0.0482, 0.5227, 0.5088], ["O", 0.9624, 0.3799, 0.8942], ["Al", 0.3561, 0.1956, 0.848], ["O", 0.759, 0.2821, 0.47], ["O", 0.8103, 0.1597, 0.5446], ["Dy", 0.3774, 0.0505, 0.7497], ["O", 0.8386, 0.5834, 0.8022], ["Dy", 0.0965, 0.9164, 0.5358], ["Dy", 0.746, 0.5126, 0.7458], ["Dy", 0.2252, 0.2706, 0.538], ["O", 0.6987, 0.0248, 0.9495], ["O", 0.4734, 0.2339, 0.6406], ["O", 0.6976, 0.0426, 0.6615], ["O", 0.7956, 0.1476, 0.8787], ["Dy", 0.8832, 0.1924, 0.7608], ["Dy", 0.057, 0.0988, 0.6067], ["Dy", 0.953, 0.1887, 0.4969], ["O", 0.1345, 0.1245, 0.9856], ["O", 0.9277, 0.5429, 0.7139], ["N", 0.3882, 0.8603, 0.8701], ["O", 0.1117, 0.6065, 0.4396], ["Dy", 0.4224, 0.0485, 0.6013], ["O", 0.4834, 0.7061, 0.5411], ["Dy", 0.6388, 0.1842, 0.8374], ["Dy", 0.1638, 0.2977, 0.7841], ["Dy", 0.729, 0.8647, 0.7782], ["O", 0.1326, 0.4936, 0.7885], ["O", 0.6285, 0.6268, 0.983], ["O", 0.7309, 0.7249, 0.7219], ["Dy", 0.0606, 0.2052, 0.8854], ["O", 0.247, 0.0296, 0.6962], ["O", 0.0222, 0.0048, 0.4727], ["Dy", 0.5091, 0.5204, 0.8237], ["O", 0.3632, 0.3675, 0.4387], ["Al", 0.5517, 0.8387, 0.8503], ["O", 0.1703, 0.2502, 0.4688], ["O", 0.8685, 0.867, 0.435], ["Al", 0.1756, 0.6001, 0.8269], ["N", 0.2509, 0.2867, 0.8776], ["O", 0.9278, 0.4662, 0.4546], ["O", 0.419, 0.2138, 0.5497], ["Dy", 0.8353, 0.9511, 0.8895], ["O", 0.0892, 0.1198, 0.5423], ["N", 0.739, 0.7797, 0.6219], ["Dy", 0.6191, 0.1778, 0.5228], ["O", 0.5747, 0.7182, 0.8127], ["O", 0.8841, 0.6281, 0.8838], ["Dy", 0.3986, 0.7557, 0.7686], ["Dy", 0.0791, 0.9511, 0.732], ["O", 0.2314, 0.9676, 0.5926], ["O", 0.6447, 0.8122, 0.8953], ["Dy", 0.2627, 0.8197, 0.6563], ["Dy", 0.6833, 0.604, 0.9095], ["O", 0.613, 0.1243, 0.4431], ["Dy", 0.1276, 0.6056, 0.7267], ["N", 0.0616, 0.7901, 0.6935], ["N", 0.3772, 0.3865, 0.9794], ["N", 0.6714, 0.4038, 0.8785], ["Dy", 0.3341, 0.6831, 0.9091], ["O", 0.9512, 0.2338, 0.9544], ["O", 0.745, 0.311, 0.7942], ["N", 0.1961, 0.4507, 0.683], ["O", 0.479, 0.9372, 0.4656], ["N", 0.949, 0.5363, 0.6207], ["Dy", 0.511, 0.7401, 0.4769], ["Dy", 0.4725, 0.3741, 0.5894], ["Dy", 0.637, 0.2149, 0.6824], ["Dy", 0.0243, 0.537, 0.9242], ["O", 0.5232, 0.9047, 0.7443], ["O", 0.259, 0.6689, 0.6118], ["N", 0.7084, 0.6954, 0.4649], ["Dy", 0.2841, 0.6675, 0.5451], ["Dy", 0.7637, 0.9886, 0.5977], ["O", 0.526, 0.5203, 0.4681], ["Dy", 0.7341, 0.5023, 0.4826], ["O", 0.8434, 0.8368, 0.8326], ["N", 0.9544, 0.9207, 0.5816]]}, "definitions": "The barrier for holes is the channel's valence edge less the insulator's, and that for electrons is the insulator's conduction edge less the channel's. By our own rule, the glass's valence edge passes over one filled level for every 20 anions, which in oxides usually puts it 0.2 to 0.7 eV under the highest, and with nitrogen can put it further. Its conduction edge passes over up to as many empty levels that are spread over fewer than ten atoms.", "run_times": ["r²SCAN and HSE06 on the channel's crystal in our DFT code (8 atoms): 26 s on 16 vCPUs (Intel Xeon).", "melt, quench and vibrations of the glass with PET-MAD, 6 runs (97 atoms): 771 to 2,212 s each on 4 vCPUs (AMD EPYC, Intel Xeon).", "r²SCAN relaxation of the glass in our DFT code, 6 runs (97 atoms): 201 to 434 s each on 16 vCPUs (Intel Xeon).", "levels of the glass in our DFT code, once with HSE06 and twice with dielectric-dependent PBE0, 6 runs (97 atoms): 341 to 575 s each on 16 vCPUs (AMD EPYC, Intel Xeon).", "melt and quench of the insulator on the channel with PET-MAD, 10 runs (216 atoms): 539 to 1,076 s each on 16 vCPUs (AMD EPYC, Intel Xeon).", "r²SCAN relaxation of the stack in our DFT code, 10 runs (216 atoms): 137 to 373 s each on 16 vCPUs (AMD EPYC, Intel Xeon)."]}